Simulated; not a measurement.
{"material": "amorphous SiO₂/largely crystalline HfO₂ with an oxide layer of 75% Ba and 25% Dy", "family": "dipole layers between amorphous silica and largely crystalline hafnia", "design": {"dopant": "Ba", "codopant": "Dy", "share": 25}, "added_cations_1e14_per_cm2": {"Ba": 5.44, "Dy": 1.81}, "method": "Learned potentials made this structure. NEP89 quenched the two films, and PET-MAD relaxed them, and then, with every mass set to 25 u, melted the middle of the stack at 5000 K, held it at 3200 K for 4.5 ps, cooled it to 1400 K in 9 ps and then to 100 K, and relaxed it. r²SCAN in our DFT code at 500 eV (PAW, Γ point, dipole correction) then relaxed it for up to 12 steps, towards 0.12 eV/Å. Atoms tagged 0 stayed where the potentials put them, and those tagged 2 moved as one body. The undoped stacks' and crystalline oxides' values were calculated beforehand in our DFT code, with the same PAW files. A threshold shift is the vacuum step of a blank, which is the same stack with a layer of HfO₂, less this stack's. The learned potential is poor for open 4f shells, so it melted Y in place of Dy, and only the DFT relaxation tells the two apart. There Dy is trivalent, with its 4f electrons held in the core, so their levels are left out of the gap.", "check_against_measurements": "This method missed its check: for six elements, differences between mean shifts were 0.32 V off, where 0.25 was allowed and predicting no change gives 0.44. That supports a large change's direction, and not its size. The other quantities are unchecked. No measured shift was compared for Ba. Measured with Dy alone, in other stacks: about −0.25 V from a 1 nm cap, of which an unknown share reached the interface (Van Elshocht et al., Journal of Vacuum Science and Technology B 27, 209, 2009).", "limits": "There is no silicon channel, gate metal or fixed charge, and the layer was put at the interface by hand. The potentials have no explicit long-range electrostatics. PET-MAD's energies favour large dipoles more than r²SCAN's do, so it probably exaggerates differences between layers. The slab's free faces can set its gap. The melt's height is fixed by an assumed volume for each oxide, which the added thickness mostly repeats.", "note": "This is one small glass. Its step scatters from glass to glass by 0.6 to 1.2 V, depending on the layer, so only the mean of many is a prediction. A state's shares are as our DFT code divides it among the atoms, and another division would give other shares.", "caution": "Some of these results are doubtful; see the notes after them.", "zero_of_the_shifts": "The blank only adds HfO₂ to HfO₂, which should shift nothing, yet its vacuum step lies 0.26 ± 0.05 V from that of the stack with no layer, for an unknown cause. So the zero of these shifts is unsure by about that much, and those from the blank were mostly more negative than the measured ones.", "threshold_shift_of_all_cells_V": {"mean": -1.202, "standard_error": 0.08, "cells": 128, "mean_from_the_stack_with_no_layer": -0.937}, "r2SCAN": {"vacuum_step_hafnia_less_silica_eV": 0.827, "slab_gap_eV": 3.454, "highest_filled_state_shares": {"O": 0.96, "Si": 0.0, "Hf": 0.04, "Dy": 0.0, "Ba": 0.0}, "lowest_empty_state_shares": {"O": 0.72, "Si": 0.24, "Hf": 0.0, "Dy": 0.0, "Ba": 0.04}, "threshold_shift_V": -2.193, "largest_force_left_eV_per_angstrom": 0.102, "dopants": {"Ba": {"effective_coordination_number": 5.48, "oxygen_bond_angstrom": 2.697, "share_of_its_oxygens_on_Si": 0.5, "share_of_its_oxygens_on_Hf": 0.54}, "Dy": {"effective_coordination_number": 5.0, "oxygen_bond_angstrom": 2.235, "share_of_its_oxygens_on_Si": 0.56, "share_of_its_oxygens_on_Hf": 0.56}}, "Si_O_Si_bridges": 42, "oxygens_on_one_Si": 12, "O_O_bonds": 0}, "structure_from_the_learned_potentials": {"cell_angstrom": [10.5, 10.5, 30.0], "elements": "O O O O O Si Si O Si Si Si Si O O O O O O Si O O O Si O Si Si O Si Si O O O O O O Si O O O O Si O O O O Si Si Si O O O Si Si Si O O O O O O O Si O O O Si O O Si Si O O Hf O O O Hf Hf O O O O Hf O O Hf O O Hf O Hf O O O Hf O O O O O Hf Hf O O O O O O O Hf O O O O O O O Hf Hf Hf Hf O O O O O Hf O O Hf Hf O O Hf Hf O O Hf Hf O Hf Hf O O Dy O O O Dy O Ba Ba Ba Ba Ba O Ba O O O O", "tags": "00011101110100101100001110110011101000110001010010101100001001111000111112211211212111211122221112222112222221121112112221112222221211211211122111111111111111111", "positions_angstrom": [[0.65, 7.372, 8.918], [7.923, 1.244, 9.146], [8.606, 9.774, 6.133], [4.806, 2.455, 12.184], [1.958, 9.163, 10.446], [7.649, 6.866, 10.326], [7.054, 9.508, 6.576], [6.237, 6.765, 11.135], [8.03, 2.836, 9.53], [4.155, 3.888, 12.602], [3.577, 5.791, 7.508], [3.3, 7.911, 14.084], [9.646, 9.429, 8.441], [1.666, 3.479, 5.581], [7.938, 8.519, 10.362], [0.365, 2.667, 7.68], [4.158, 8.801, 15.122], [2.223, 6.751, 11.043], [6.63, 6.561, 7.311], [2.725, 1.775, 7.203], [2.504, 6.864, 6.909], [7.392, 6.573, 8.756], [3.005, 0.053, 12.98], [2.386, 6.815, 14.77], [5.742, 6.47, 12.731], [6.426, 0.661, 8.884], [5.684, 0.641, 10.305], [9.811, 4.561, 11.186], [10.016, 9.482, 6.873], [9.395, 3.806, 5.809], [9.29, 3.197, 10.45], [8.747, 5.811, 10.845], [2.314, 9.093, 13.384], [0.58, 0.2, 6.69], [7.213, 1.253, 12.528], [1.262, 1.297, 7.693], [8.175, 3.65, 8.122], [7.003, 2.709, 5.882], [6.695, 3.024, 10.456], [3.198, 4.32, 11.349], [0.353, 3.848, 6.533], [1.536, 0.612, 9.121], [5.041, 6.431, 7.6], [4.408, 10.216, 12.331], [3.737, 4.37, 6.763], [1.155, 7.756, 10.404], [5.783, 1.675, 6.192], [3.136, 2.977, 6.198], [6.856, 6.972, 13.711], [4.432, 2.27, 5.464], [4.348, 7.333, 12.87], [7.929, 3.869, 6.535], [2.273, 5.224, 10.431], [1.207, 0.126, 10.619], [6.676, 9.743, 8.149], [6.801, 7.912, 6.406], [5.627, 1.62, 7.826], [6.175, 0.134, 5.75], [3.431, 3.827, 14.018], [0.434, 5.36, 7.15], [0.163, 8.031, 6.456], [9.396, 9.192, 10.063], [10.075, 0.03, 10.752], [5.424, 4.898, 12.734], [1.876, 0.788, 11.92], [0.928, 6.899, 7.362], [2.892, 5.455, 8.94], [7.207, 5.324, 6.424], [6.149, 1.821, 11.511], [9.701, 9.686, 16.065], [0.728, 4.8, 10.374], [10.22, 8.085, 11.016], [8.906, 4.233, 17.405], [1.542, 0.188, 22.523], [10.287, 8.293, 24.533], [6.994, 4.165, 20.885], [6.964, 0.984, 17.488], [3.29, 1.604, 23.006], [6.756, 9.992, 18.813], [1.274, 8.576, 19.852], [6.791, 0.235, 24.477], [4.8, 6.571, 18.819], [10.288, 6.853, 23.009], [7.37, 4.718, 16.176], [6.993, 5.358, 18.737], [8.425, 5.758, 20.419], [5.038, 7.968, 22.719], [2.895, 1.686, 17.076], [3.122, 7.956, 19.315], [5.934, 1.222, 15.844], [5.039, 9.441, 24.108], [8.55, 5.439, 22.523], [3.289, 0.235, 24.479], [8.536, 7.965, 22.721], [8.341, 2.624, 20.352], [3.005, 9.278, 17.914], [5.337, 1.688, 18.645], [6.785, 8.294, 24.536], [5.039, 2.719, 22.716], [6.79, 5.484, 24.478], [5.039, 4.19, 24.106], [1.802, 5.111, 20.308], [3.76, 4.109, 20.252], [10.292, 5.484, 24.483], [3.289, 5.486, 24.481], [3.29, 8.295, 24.533], [8.55, 0.188, 22.523], [1.541, 5.438, 22.524], [10.291, 0.233, 24.481], [5.899, 5.627, 17.14], [10.015, 1.786, 20.886], [8.54, 2.716, 22.721], [1.675, 3.546, 19.027], [1.844, 6.337, 18.688], [3.439, 1.333, 20.383], [1.538, 7.966, 22.722], [8.453, 0.207, 16.399], [6.515, 8.007, 18.989], [3.288, 6.855, 23.008], [6.787, 6.855, 23.009], [1.54, 9.44, 24.108], [6.444, 7.542, 17.062], [4.824, 8.917, 20.038], [9.933, 5.981, 17.396], [5.044, 0.192, 22.522], [10.291, 3.043, 24.53], [8.54, 9.439, 24.108], [6.788, 3.045, 24.532], [1.542, 2.716, 22.719], [1.542, 4.189, 24.108], [10.472, 7.48, 18.74], [3.292, 3.044, 24.532], [6.649, 6.872, 20.893], [5.31, 5.301, 20.453], [6.788, 1.606, 23.007], [10.425, 6.3, 20.704], [8.141, 2.385, 18.302], [8.543, 4.19, 24.107], [5.212, 0.382, 20.26], [6.817, 1.4, 20.918], [3.544, 2.73, 18.713], [10.291, 1.603, 23.006], [5.04, 5.44, 22.522], [3.28, 6.523, 20.931], [2.517, 10.101, 16.036], [10.262, 9.003, 17.467], [0.44, 0.108, 15.552], [10.032, 3.553, 16.004], [4.238, 2.442, 15.492], [4.393, 4.103, 17.198], [9.729, 1.982, 13.959], [9.135, 6.259, 14.522], [4.572, 8.722, 10.452], [6.562, 9.613, 14.291], [1.785, 4.96, 16.305], [9.953, 4.381, 12.744], [1.015, 0.527, 19.382], [8.524, 7.557, 19.343], [9.137, 8.694, 14.95], [9.344, 4.23, 19.521], [3.069, 0.966, 14.306]]}, "structure_after_r2SCAN": {"cell_angstrom": [10.5, 10.5, 30.0], "elements": "O O O O O Si Si O Si Si Si Si O O O O O O Si O O O Si O Si Si O Si Si O O O O O O Si O O O O Si O O O O Si Si Si O O O Si Si Si O O O O O O O Si O O O Si O O Si Si O O Hf O O O Hf Hf O O O O Hf O O Hf O O Hf O Hf O O O Hf O O O O O Hf Hf O O O O O O O Hf O O O O O O O Hf Hf Hf Hf O O O O O Hf O O Hf Hf O O Hf Hf O O Hf Hf O Hf Hf O O Dy O O O Dy O Ba Ba Ba Ba Ba O Ba O O O O", "tags": "00011101110100101100001110110011101000110001010010101100001001111000111112211211212111211122221112222112222221121112112221112222221211211211122111111111111111111", "positions_angstrom": [[0.65, 7.372, 8.918], [7.923, 1.244, 9.146], [8.606, 9.774, 6.133], [4.72, 2.364, 12.087], [1.978, 9.132, 10.379], [7.656, 6.889, 10.327], [7.054, 9.508, 6.576], [6.28, 6.81, 11.189], [7.984, 2.837, 9.526], [4.101, 3.806, 12.51], [3.577, 5.791, 7.508], [2.996, 7.73, 13.907], [9.646, 9.429, 8.441], [1.666, 3.479, 5.581], [7.968, 8.534, 10.343], [0.365, 2.667, 7.68], [3.704, 8.417, 15.186], [2.186, 6.697, 11.041], [6.63, 6.561, 7.311], [2.725, 1.775, 7.203], [2.504, 6.864, 6.909], [7.392, 6.573, 8.756], [3.112, -0.029, 12.907], [1.886, 6.638, 14.203], [5.67, 6.378, 12.727], [6.426, 0.661, 8.884], [5.638, 0.606, 10.264], [9.801, 4.567, 11.132], [10.016, 9.482, 6.873], [9.395, 3.806, 5.809], [9.224, 3.197, 10.461], [8.758, 5.83, 10.804], [2.287, 9.054, 13.157], [0.58, 0.2, 6.69], [7.199, 1.281, 12.41], [1.262, 1.297, 7.693], [8.175, 3.65, 8.122], [7.003, 2.709, 5.882], [6.602, 3.011, 10.365], [3.09, 4.205, 11.289], [0.353, 3.848, 6.533], [1.536, 0.612, 9.121], [5.041, 6.431, 7.6], [4.529, 10.058, 12.319], [3.737, 4.37, 6.763], [1.16, 7.74, 10.407], [5.783, 1.675, 6.192], [3.136, 2.977, 6.198], [6.708, 6.779, 13.831], [4.432, 2.27, 5.464], [4.25, 7.203, 12.838], [7.929, 3.869, 6.535], [2.225, 5.184, 10.405], [1.272, 0.111, 10.621], [6.676, 9.743, 8.149], [6.801, 7.912, 6.406], [5.627, 1.62, 7.826], [6.175, 0.134, 5.75], [3.456, 3.766, 13.955], [0.434, 5.36, 7.15], [0.163, 8.031, 6.456], [9.43, 9.207, 10.075], [10.134, 0.028, 10.763], [5.376, 4.813, 12.519], [2.071, 0.782, 11.83], [0.928, 6.899, 7.362], [2.892, 5.455, 8.94], [7.207, 5.324, 6.424], [6.089, 1.794, 11.438], [9.798, 9.821, 15.684], [0.682, 4.775, 10.259], [10.238, 8.086, 11.032], [8.906, 4.42, 17.147], [1.64, 0.412, 22.188], [10.385, 8.517, 24.198], [7.081, 4.417, 20.526], [7.113, 1.131, 17.286], [3.388, 1.829, 22.672], [6.872, 10.154, 18.599], [1.381, 8.722, 19.458], [6.889, 0.459, 24.143], [4.899, 6.76, 18.463], [10.386, 7.077, 22.675], [7.398, 4.813, 15.874], [7.129, 5.661, 18.355], [8.538, 6.007, 20.075], [5.136, 8.192, 22.384], [2.858, 1.881, 16.874], [3.263, 8.135, 18.958], [6.215, 1.336, 15.559], [5.137, 9.665, 23.773], [8.648, 5.663, 22.189], [3.387, 0.46, 24.144], [8.634, 8.189, 22.387], [8.433, 2.859, 20.081], [3.219, 9.672, 17.777], [5.351, 1.766, 18.266], [6.883, 8.518, 24.201], [5.137, 2.943, 22.381], [6.888, 5.708, 24.144], [5.137, 4.415, 23.772], [1.895, 5.338, 19.995], [3.864, 4.337, 19.95], [10.39, 5.708, 24.148], [3.387, 5.71, 24.146], [3.388, 8.519, 24.199], [8.648, 0.412, 22.189], [1.639, 5.662, 22.189], [10.389, 0.457, 24.146], [5.966, 5.827, 16.765], [10.117, 2.024, 20.577], [8.638, 2.94, 22.386], [1.757, 3.734, 18.789], [1.972, 6.502, 18.309], [3.565, 1.566, 20.168], [1.636, 8.19, 22.388], [8.669, 0.23, 16.431], [6.631, 8.177, 18.664], [3.386, 7.08, 22.674], [6.885, 7.079, 22.675], [1.638, 9.665, 23.774], [6.486, 7.789, 16.704], [4.943, 9.056, 19.76], [10.013, 6.131, 17.027], [5.142, 0.416, 22.188], [10.389, 3.268, 24.196], [8.638, 9.664, 23.774], [6.886, 3.269, 24.197], [1.64, 2.94, 22.384], [1.64, 4.414, 23.773], [10.622, 7.626, 18.327], [3.39, 3.268, 24.198], [6.767, 7.099, 20.549], [5.403, 5.53, 20.135], [6.886, 1.83, 22.673], [10.545, 6.504, 20.329], [8.159, 2.616, 18.048], [8.641, 4.414, 23.773], [5.303, 0.528, 19.96], [6.89, 1.628, 20.566], [3.629, 2.913, 18.494], [10.389, 1.827, 22.672], [5.138, 5.665, 22.187], [3.379, 6.757, 20.588], [2.336, 10.153, 15.929], [10.744, 9.04, 16.835], [0.392, 0.313, 15.015], [10.017, 3.611, 15.825], [4.372, 2.417, 15.416], [4.522, 4.235, 16.956], [9.311, 2.096, 13.859], [9.387, 6.452, 14.301], [4.582, 8.649, 10.417], [6.351, 9.375, 14.457], [1.799, 4.829, 16.052], [9.984, 4.417, 12.678], [1.189, 0.694, 19.298], [8.681, 7.801, 18.948], [9.027, 8.897, 14.632], [9.428, 4.445, 19.224], [3.295, 0.798, 14.274]]}, "notes_on_the_results": {"known_limit": "Where our DFT code holds a lanthanide's 4f shell in the core, it uses pslibrary's PAW files with an added f projector. That projector was set by agreement with VASP, so a repeat in VASP isn't wholly independent. "}, "run_times": ["melt and quench of 2 cells with the learned potential PET-MAD, 64 runs (161 atoms): 2,192 to 5,043 s each on 4 vCPUs (AMD EPYC, Intel Xeon).", "r²SCAN relaxation in our DFT code, 128 runs (161 atoms): 113 to 1,314 s each on 16 vCPUs (AMD EPYC, Intel Xeon).", "HSE06 single point in our DFT code, 4 runs (161 atoms): 537 to 1,134 s each on 16 vCPUs (AMD EPYC, Intel Xeon)."]}